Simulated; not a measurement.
{"formula": "ScNi6Al6", "space_group": "Immm", "property": "orbital make-up of the electronic states", "method": {"name": "r²SCAN, with Löwdin's projections of the states", "program": "our DFT code", "known_error": "In our tests on 61 crystals, our DFT code and VASP agreed within 0.05 eV on a centre and 1 point on a share nine times in ten, but another choice of orbitals often changes a share by 10 to 60% of itself, and typically moves a centre by 0.1 eV, or by 0.3 for an early metal's d and 0.7 for a metal's p."}, "notes": ["Our DFT code projects the states on free atoms' orbitals, made orthogonal by Löwdin's method, and our own script averages over energy, so counts and shares are approximate.", "A shell's centre is the mean energy of the middle 80% of its filled states, over all its element's atoms, and its marks are the means around their 10% and 90% points. Its count includes its share of the bonds, so a formally empty shell has one too.", "Energies are from the Fermi level, and states are counted down to −12 eV, or −17 for Sc 3d and Al 3p. A shell may have gaps between its marks, so its centre is a mean and needn't be a level. Weight in a distant band can pull a mark far out, and the centre too.", "Densities of states are of both spins, and are converged to about 5%, except beside narrow peaks and in dips. Those at the Fermi level are averaged over about 0.1 eV, so beside a steep edge they take in its tail.", "The rest of the states lies in shells that aren't named, such as most elements' outer s, or in no orbital, as between the atoms. Most metals' empty p shells aren't projected on, so their neighbours' counts and shares take in part of that weight.", "The d shell of Sc is wide enough to take in part of the neighbours' states, so its weight in the filled states and at the Fermi level can be too high."], "caution": "The crystal's structure or ground state is in some doubt; see the notes after the results.", "values": {"filled_shells": {"Sc 3d": {"electrons_per_atom": 2.0, "centre_eV": -2.31, "lower_mark_eV": -5.5, "upper_mark_eV": -0.3}, "Ni 3d": {"electrons_per_atom": 8.9, "centre_eV": -2.3, "lower_mark_eV": -3.9, "upper_mark_eV": -1.0}, "Al 3p": {"electrons_per_atom": 2.4, "centre_eV": -3.91, "lower_mark_eV": -7.9, "upper_mark_eV": -0.8}}, "states_at_the_fermi_level_per_eV_per_atom": 0.54, "mean_states_per_eV_per_atom_in_ranges_from_the_fermi_level": {"−1.5 to 0 eV": 0.98, "−0.3 to 0 eV": 0.49, "0 to 0.3 eV": 0.61, "0 to 1.5 eV": 0.43}, "shares_at_the_fermi_level_percent": {"Ni 3d": 50, "Al 3p": 31, "Sc 3d": 11, "the rest": 7}, "states_at_the_fermi_level_per_eV_per_atom_of_its_element": {"Sc 3d": 0.8, "Ni 3d": 0.58, "Al 3p": 0.36}}, "structure": {"cell": {"a": 4.867, "b": 8.175, "c": 8.463}, "sites": [["Sc", "2a", 0, 0, 0], ["Ni", "4h", 0, 0.2659, 0.5], ["Ni", "8k", 0.25, 0.25, 0.25], ["Al", "4g", 0, 0.3366, 0], ["Al", "4i", 0, 0, 0.3446], ["Al", "4j", 0.5, 0, 0.1869]], "relaxed_in": "r²SCAN", "starting_structure": "a calculated one from the Alexandria database"}, "ground_state": {"method": "r²SCAN", "program": "our DFT code", "energy_above_hull_meV_per_atom": 61, "magnetic_order": "ferromagnetic", "kind_of_order_is_decided_in_this_method": false}, "notes_on_the_results": {"notes": ["Within 1.5 eV of the Fermi level the density of states, per eV and atom and averaged over about 0.1 eV, is highest (2.38) at −1.30 eV. It stays above half of that from −1.63 to −1.07 eV, which reaches beyond those 1.5 eV. Within 1.5 eV of the Fermi level it is lowest (0.28) at the upper end of that range.", "The remaining notes are on the crystal's structure and ground state.", "The magnetic order is undecided, since the lowest states are too close to rank with confidence. DFT often gives a metal weak moments that the real one lacks, so this one's may not be real."]}, "run_times": {"this_property": ["Our DFT code, r²SCAN single point with density of states (13 atoms, 9×9×9 k-mesh, 16×16×16 k-mesh for the density of states, spin-polarised): 1.7 min on 16 vCPUs (AMD EPYC)."]}}